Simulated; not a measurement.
{"material": "MoS₂ on SnS₂", "family": "stacked monolayers of unlike semiconductors", "design": {"first": "SnS2", "second": "MoS2"}, "what": "The band offsets of one monolayer on another. The barrier for an electron is the second sheet's conduction edge less the first's, and for a hole the first's valence edge less the second's. Where a sheet's two faces are of different elements, the one named last faces the other sheet. A polar sheet's free structure may be given either way up. No sheet's stability was tested. Structures are Cartesian, in Å.", "method": "Each free sheet is relaxed in r²SCAN+rVV10 within its structure type, after a rough relaxation in PBEsol. Its band edges against the vacuum are HSE06's, with r²SCAN's shift by spin–orbit coupling. A slightly strained common cell, relaxed in r²SCAN+rVV10, adds the dipole that joining makes. It stands for a twisted or incommensurate stack, on which the spacing and binding depend. The sheets' mixing of states and screening of each other are left out, as are excitons, and an alloy is one ordered cell. All is in VASP, without spin polarisation.", "check_against_measurements": {"summary": "No barrier for electrons was scored against a measurement in this family. Five between dichalcogenides of Mo, W or Pt were missed by 0.07 eV on average (Baranowski 2017, Li 2021, Catanzaro 2023, Zhao 2024, Zhang 2025). The one that was found for another sheet, from MoS₂ into BN, is converted from two measurements for holes that disagree (Xing 2020, Huberich 2026), and the calculation is 1.3 eV under their mean. The barrier for holes failed its check, mostly through doubtful measurements that it missed by up to 2.8 eV, as from WSe₂ into SnS₂ (Zribi 2019). It was 0.4 to 0.5 eV too small into BN from three dichalcogenides (Ulstrup 2019, Sushko 2020, Magorrian 2022), and 0.4 too large from MoSe₂ into PbI₂ (Xiao 2020). From WS₂ into GaS it is 0.97 eV, against 0.58 for stoichiometric GaS and 0.92 for a sulphur-poor film (Lu 2021). The least change below is a guess from those misses. No binding energy was checked.", "properties": {"barrier for electrons": {"bar": "unchecked", "least_change_taken_as_resolved": "0.6 eV"}}, "failed": {"barrier for holes": "an error in a change of 1.12 eV, against a bar of 0.35 and 1.07 for predicting no change, mostly through three doubtful measurements among nine"}}, "first": {"name": "SnS2", "formula": "SnS2", "structure_type": "octahedra, like CdI₂", "edges_against_the_facing_vacuum_eV": {"r2SCAN": {"valence": -7.094, "conduction": -5.125}, "HSE06": {"valence": -7.396, "conduction": -4.936}, "HSE06_with_spin_orbit_shift": {"valence": -7.391, "conduction": -4.934}}, "edges_in_this_cell's_zone": ["0.28 Å⁻¹ from Γ", "M"], "gap_eV": 2.457, "least_direct_gap_eV": 2.74, "vacuum_rise_from_far_to_facing_side_eV": 0.0, "before_relaxing": {"symbols": ["S", "Sn", "S"], "cell": [[3.4892, 0.0, 0.0], [-1.7446, 3.021736, 0.0], [0.0, 0.0, 16.753491]], "positions": [[-0.0, 2.014491, 7.0], [0.0, 0.0, 8.376745], [1.7446, 1.007245, 9.753491]]}, "relaxed": {"symbols": ["S", "Sn", "S"], "cell": [[3.656027, 0.0, 0.0], [-1.828014, 3.166213, 0.0], [0.0, 0.0, 16.933342]], "positions": [[-0.0, 2.110808, 7.0], [-0.0, 0.0, 8.466671], [1.828014, 1.055404, 9.933342]]}}, "second": {"name": "MoS2", "formula": "MoS2", "structure_type": "trigonal prisms, like MoS₂", "edges_against_the_facing_vacuum_eV": {"r2SCAN": {"valence": -6.111, "conduction": -4.344}, "HSE06": {"valence": -6.361, "conduction": -4.207}, "HSE06_with_spin_orbit_shift": {"valence": -6.286, "conduction": -4.212}}, "edges_in_this_cell's_zone": ["K", "K"], "gap_eV": 2.074, "least_direct_gap_eV": 2.074, "vacuum_rise_from_far_to_facing_side_eV": 0.0, "before_relaxing": {"symbols": ["S", "Mo", "S"], "cell": [[3.1571, 0.0, 0.0], [-1.57855, 2.734129, 0.0], [0.0, 0.0, 17.153204]], "positions": [[-0.0, 1.822753, 7.0], [0.0, 0.0, 8.576602], [-0.0, 1.822753, 10.153204]]}, "relaxed": {"symbols": ["S", "Mo", "S"], "cell": [[3.174149, 0.0, 0.0], [-1.587075, 2.748894, 0.0], [0.0, 0.0, 17.111484]], "positions": [[-0.0, 1.832596, 7.0], [-0.0, 0.0, 8.555742], [-0.0, 1.832596, 10.111484]]}}, "alignment": "type II, with electrons in SnS₂ and holes in MoS₂, 1.31 eV apart", "barriers_from_first_into_second_eV": {"electron": 0.761, "hole": -1.145}, "stack": {"principal_strains": [[0.0013, 0.0013], [-0.0012, -0.0012]], "spacing_A": 3.392, "rigid_binding_meV_per_A2": 14.89, "rise_of_second_sheet_by_the_dipole_eV": 0.04, "before_relaxing": {"symbols": ["S", "Sn", "S", "S", "Sn", "S", "S", "Sn", "S", "S", "Mo", "S", "S", "Mo", "S", "S", "Mo", "S", "S", "Mo", "S"], "cell": [[6.340368, 0.0, 0.0], [-3.170183, 5.490918, 0.0], [0.0, 0.0, 23.446826]], "positions": [[2.113455, 3.660612, 7.0], [0.0, 3.660612, 8.466671], [1.056728, 1.830305, 9.933342], [2.113455, -0.0, 7.0], [0.0, 0.0, 8.466671], [-2.113456, 3.660611, 9.933342], [-1.056728, 1.830306, 7.0], [3.170184, 1.830306, 8.466671], [4.226911, -1e-06, 9.933342], [0.31, 2.000306, 16.446826], [-1.275092, 2.915459, 14.891084], [0.31, 2.000306, 13.335342], [3.480184, 2.000306, 16.446826], [1.895092, 2.915459, 14.891084], [3.480184, 2.000306, 13.335342], [-1.275092, 4.745765, 16.446826], [0.31, 0.17, 14.891084], [-1.275092, 4.745765, 13.335342], [1.895092, 4.745765, 16.446826], [3.480184, 0.17, 14.891084], [1.895092, 4.745765, 13.335342]]}, "relaxed": {"symbols": ["S", "Sn", "S", "S", "Sn", "S", "S", "Sn", "S", "S", "Mo", "S", "S", "Mo", "S", "S", "Mo", "S", "S", "Mo", "S"], "cell": [[6.340368, 0.0, 0.0], [-3.170183, 5.490918, 0.0], [0.0, 0.0, 23.442869]], "positions": [[2.113545, 3.661341, 7.00071], [0.000106, 3.661044, 8.466971], [1.06056, 1.829592, 9.932442], [2.113362, -0.000821, 7.0], [0.000569, -0.000227, 8.46695], [4.226175, 3.659192, 9.936245], [5.284442, 1.830334, 7.000922], [3.170302, 1.830043, 8.467731], [1.05473, 5.493059, 9.935188], [0.309468, 2.000538, 16.442869], [-1.27607, 2.916134, 14.884664], [0.30577, 2.001119, 13.331222], [3.479805, 2.000397, 16.442002], [1.895101, 2.914763, 14.884709], [3.479401, 1.999179, 13.323059], [-1.27535, 4.746145, 16.442262], [0.310341, 0.169955, 14.884907], [-1.273326, 4.747937, 13.325071], [1.894974, 4.745756, 16.442391], [3.48107, 0.169994, 14.884112], [1.896679, 4.743396, 13.327605]]}}, "run_times": ["r²SCAN+rVV10 relaxation of a free sheet in VASP, on 9×9 k-points (3 atoms): 256 s on 16 vCPUs (AMD EPYC).", "r²SCAN and HSE06 bands of a free sheet in VASP, on 18×18 k-points, 2 runs (3 atoms): 174 to 207 s each on 16 vCPUs (AMD EPYC, Intel Xeon).", "r²SCAN bands of a free sheet with spin–orbit coupling in VASP, on 36×36 k-points, 2 runs (3 atoms): 238 to 240 s each on 16 vCPUs (AMD EPYC, Intel Xeon).", "r²SCAN+rVV10 relaxation of a free sheet in VASP, on 10×10 k-points (3 atoms): 214 s on 16 vCPUs (AMD EPYC).", "r²SCAN+rVV10 search for the stack's spacing in VASP, on 4×4 k-points (21 atoms): 275 s on 16 vCPUs (Intel Xeon).", "r²SCAN+rVV10 relaxation of the stack in VASP, on 4×4 k-points (21 atoms): 589 s on 16 vCPUs (AMD EPYC).", "r²SCAN+rVV10 energy and dipole of the stack in VASP, on 4×4 k-points (21 atoms): 280 s on 16 vCPUs (AMD EPYC).", "r²SCAN+rVV10 energy and dipole of the stack's lower sheet in VASP, on 4×4 k-points (9 atoms): 136 s on 16 vCPUs (AMD EPYC).", "r²SCAN+rVV10 energy and dipole of the stack's upper sheet in VASP, on 4×4 k-points (12 atoms): 175 s on 16 vCPUs (AMD EPYC)."]}